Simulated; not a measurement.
{"step": "Al(N(CH3)2)(MeCp)* → Al(N(CH3)2)* + (MeCp)*", "abbreviations": {"MeCp": "methylcyclopentadienyl, C6H7"}, "face": "D0₂₃-ZrAl₃(110)", "about": "Part of a network of reactions for the thermal atomic layer deposition of ZrAl3 on itself. The slab was cut from the crystal at rev-vdW-DF2's lattice (a = 4.007, c = 17.296 Å), and is 8.6 Å thick, with its lowest 57% of atoms held and Al outermost. In rev-vdW-DF2 it had the lowest surface energy of 26 endings of 5 low-index faces that aren't polar, each in its smallest cell, at chemical potentials midway between those of the film's equilibria with its two neighbouring solids. In rev-vdW-DF2's tests of this slab with Cl, CO and an adatom, a finer k-mesh than the energies' moved an energy of adsorption by up to 0.03 eV (1.9%), a wider cell (where the site was the same) by 0.01 eV (0.7%), and more held layers by 0.05 eV (3.6%), where the percentages are of those energies' mean size. The film is taken to be this form of the crystal, though it may grow in another, or be amorphous.", "method": "Plane-wave PAW DFT in our DFT code. rev-vdW-DF2 made the structures and vibrations, from starts that learned potentials proposed, and r²SCAN+rVV10, optB88-vdW and RPBE are single points on those structures. optB88-vdW is close kin to rev-vdW-DF2, so their agreement shows little, and RPBE has no dispersion, so it binds large fragments too weakly. A star marks what is adsorbed. Each fragment is alone in its cell on a clean face, where a film that grows is crowded and rough. Energies are electronic, with no zero-point energy unless they say so. The slab is Al110Zr30, with its lowest 80 atoms held, in a cell of 2.45 nm² by 27.5 Å, with a dipole correction. Its k-mesh is 2×2 shifted for structures and 2×2 shifted for energies, which are extrapolated from a Gaussian smearing of 0.2 eV. Each energy had a search for lower electronic states. rev-vdW-DF2's also tested for a magnet, and the other methods have spin only where it found one. Wavenumbers are with the slab held still, so by the reduced mass the stretch of a bond to one of its atoms is too low, by up to about half where that atom is much the lighter. Reactants and products are each at their lowest found, and apart, from runs that aren't among those timed here. Atoms count as bonded within 1.22 times the sum of their covalent radii plus 0.1 Å, and hollows of different stacking aren't told apart.", "search": "The learned potential PET-MAD began 32 scans, and refined the lowest, which it also tried at 24 other places. Another learned potential climbed from 32 copies of the lowest tops. DFT tried 2 of the lowest paths, and a lower one may exist. Moves between sites and conformers are taken to be faster than the step. One calculator jumped between all these structures, which is the likely cause of any warning on its trajectory's energy.", "known_errors": ["Against 15 barriers of small molecules on Ru, Rh, Ir and NiAl, derived from measurements (three are those of functionals that match molecular beams, one of them RPBE), the mean absolute error was 0.41 eV (46% of the mean size) in rev-vdW-DF2, 0.50 (55%) in r²SCAN+rVV10, 0.35 (39%) in optB88-vdW and 0.16 (18%) in RPBE. On average rev-vdW-DF2 put the 7 from the gas 0.56 eV (77%) too low, the 5 splittings on the surface 0.29 eV (31%) too low and the 3 recombinations 0.28 eV (22%) too high. In rev-vdW-DF2, 29 differences between them of over 0.2 eV (0.87 on average) were 58% off, and 86% had the right sign. So rev-vdW-DF2 missed our pass mark (0.2 eV and 25%, with differences under 50% off and 85% right in sign). RPBE met it. Trends between faces are barely tested. No measured case had a halogen, a precursor or a large ligand, or was on Mo or a silicide.", "In all 26 whole reactions that were checked against tabulated enthalpies (of metal halides, carbonyls and RuO₄), all four methods put the way from the gaseous precursor to the film too far uphill, by a mean 1.6 to 1.9 eV a molecule (47% to 57% of the mean size). Their spread doesn't show this error, and how it's shared among the steps is unknown.", "A random 162 steps were searched again on PET-MAD alone, about three times as hard and from another seed. In rev-vdW-DF2 its top was over 0.1 eV lower (about 14% of a typical barrier) in 24, and that much higher in 11. Only 10 of the lower ones were converged saddles that lead to the products, and those were at most 0.5 eV lower.", "As a test of the program alone, VASP made r²SCAN+rVV10 single points on the same structures for 1099 steps of smaller fragments without spin. Its barriers differed from our DFT code's by a mean 0.004 eV (0.6% of their mean size), and by at most 0.03."], "outcome": "The top is a saddle that was converged on DFT's forces, with a negative curvature along its mode. DFT relaxations from its two sides gave the structures before and after it. Those could stop at 0.05 eV/Å, so either may be a shelf and no true minimum.", "top_above_the_reactants_eV": {"rev-vdW-DF2": 0.61, "r²SCAN+rVV10": 0.7, "optB88-vdW": 0.61, "RPBE": 0.57, "range": "0.13 eV, 21% of their mean size (0.09 eV without RPBE)"}, "reaction_energy_eV": {"rev-vdW-DF2": 0.45, "r²SCAN+rVV10": 0.46, "optB88-vdW": 0.45, "RPBE": 0.3, "range": "0.16 eV, 39% of their mean size (0.01 eV without RPBE)", "signs": "agree"}, "rates": {"about": "By transition-state theory, at kT/h over the highest in free energy of the top and the two sides, with no tunnelling, diffusion or count of equivalent paths. Where two fragments meet, a constant is per site, and is to be multiplied by both coverages. The adsorbate's atoms vibrate harmonically on a rigid slab, with imaginary modes and those under 50 cm⁻¹ raised to that, which understates the entropy of what is loosely bound.", "°C": [200, 300, 400], "forward": {"rev-vdW-DF2_zero_point_change_to_the_top_eV": -0.04, "rev-vdW-DF2_prefactor_over_the_top_at_300_°C_per_s": "3.5e+12", "log10_rate_constant_per_s": {"rev-vdW-DF2": [6.4, 7.5, 8.3], "r²SCAN+rVV10": [5.4, 6.7, 7.6], "optB88-vdW": [6.4, 7.5, 8.3], "RPBE": [6.9, 7.9, 8.6], "range": [1.5, 1.2, 1.0], "range_without_RPBE": [1.0, 0.8, 0.7]}}, "backward": {"rev-vdW-DF2_zero_point_change_to_the_top_eV": -0.02, "rev-vdW-DF2_prefactor_over_the_top_at_300_°C_per_s": "1.7e+12", "log10_rate_constant_per_s": {"rev-vdW-DF2": [10.8, 11.0, 11.2], "r²SCAN+rVV10": [9.9, 10.3, 10.6], "optB88-vdW": [10.7, 11.0, 11.2], "RPBE": [9.6, 10.1, 10.4], "range": [1.2, 0.9, 0.8], "range_without_RPBE": [0.9, 0.7, 0.6]}}}, "in_rev-vdW-DF2": {"apart": {"Al(N(CH3)2)(MeCp)*": "Al to 4 Al and 1 Zr; C to 1 Al; N to 1 Al", "Al(N(CH3)2)*": "Al to 5 Al; N to 1 Al", "(MeCp)*": "C to 1 Al (×2)"}, "along_the_path": {"before": {"eV_against_the_top_on_the_structures_mesh": -0.42, "parting_Al1–C7_Å": 2.15, "bonded": "Al to 4 Al and 1 Zr; C to 1 Al; N to 1 Al"}, "top": {"eV_against_the_top_on_the_structures_mesh": 0.0, "parting_Al1–C7_Å": 2.77, "bonded": "Al to 4 Al and 1 Zr; C to 1 Al (×2); N to 1 Al"}, "after": {"eV_against_the_top_on_the_structures_mesh": -0.09, "parting_Al1–C7_Å": 3.6, "bonded": "Al to 3 Al and 1 Zr; C to 1 Al (×2); N to 1 Al"}}, "at_the_top": {"bonds_to_the_slab_Å": {"Al1–Zr(s)": [2.66], "Al1–Al(s)": [2.72, 2.77, 3.02, 3.06], "C9–Al(s)": [2.23], "C11–Al(s)": [2.4], "N19–Al(s)": [2.12]}, "own_bonds_Å": {"C2–C6": 1.49, "C6–C7": 1.41, "C7–C9": 1.44, "C9–C11": 1.46, "C6–C13": 1.42, "C11–C13": 1.41, "Al1–N19": 1.94, "C15–N19": 1.48, "N19–C20": 1.48}, "bader_charge_e": -1.13, "bader_charges_e": {"Al1": 0.56, "C2": 0.03, "C6": -0.01, "C7": -0.17, "C9": -0.41, "C11": -0.31, "C13": -0.08, "C15": 0.3, "N19": -1.51, "C20": 0.28}, "work_function_eV": {"clean": 4.21, "with_it": 3.74}, "d_band_centre_of_the_bonded_atoms_when_clean_eV": 1.24, "largest_move_of_a_slab_atom_Å": 0.21, "wavenumbers_cm-1": "58i 57 61 79 87 98 114 137 170 179 184 213 235 250 259 262 299 329 343 389 522 572 594 613 697 731 748 799 836 887 919 962 972 1003 1014 1021 1048 1073 1096 1131 1191 1208 1217 1301 1337 1360 1368 1385 1410 1413 1425 1432 1437 1442 1452 1487 2885 2889 2893 2946 2956 2971 2972 2990 3013 3013 3076 3089 3107", "structure_Å": "Al1 0.00 0.00 1.08; C2 -2.18 2.50 3.35; H3 -1.33 2.32 4.01; H4 -2.90 3.14 3.89; H5 -1.81 3.09 2.49; C6 -2.82 1.22 2.91; C7 -2.20 -0.03 2.76; H8 -1.23 -0.31 3.19; C9 -3.15 -0.99 2.25; H10 -3.09 -2.06 2.48; C11 -4.43 -0.28 2.20; H12 -5.39 -0.79 2.20; C13 -4.19 1.06 2.59; H14 -4.94 1.85 2.64; C15 1.53 2.00 2.66; H16 0.86 2.73 2.17; H17 1.15 1.81 3.68; H18 2.53 2.46 2.74; N19 1.60 0.76 1.87; C20 2.49 -0.20 2.55; H21 3.52 0.21 2.63; H22 2.13 -0.42 3.58; H23 2.54 -1.15 1.99; Zr(s) -0.37 0.02 -1.55; Al(s) -2.61 -1.15 0.10; Al(s) -0.20 -2.59 0.13; Al(s) -0.45 2.65 -0.38; Al(s) 2.14 1.16 -0.14; Al(s) -5.08 0.48 0.02"}}, "notes": ["Whatever has over nine atoms other than H is in a wider cell than the rest. Each energy is taken against its own cell's clean slab."], "run_times": ["a search for a fragment's poses with the learned potential PET-MAD (163 atoms): 1,925 s on 16 vCPUs (AMD EPYC).", "a search for a step's saddles with the learned potential PET-MAD (163 atoms): 2,999 s on 16 vCPUs (AMD EPYC).", "rev-vdW-DF2 search for a saddle and its ends in our DFT code, with the learned potential PET-MAD choosing the steps, 2 runs (163 atoms): 502 to 9,463 s each on 16 vCPUs (AMD EPYC, Intel Xeon).", "rev-vdW-DF2 relaxation of a slab in our DFT code (140 atoms): 65 s on 16 vCPUs (AMD EPYC).", "rev-vdW-DF2 single point on a slab in our DFT code, with a search for lower electronic states, 3 runs (140 to 163 atoms): 54 to 376 s each on 16 vCPUs (AMD EPYC).", "r²SCAN+rVV10 single point on a slab in our DFT code, with a search for lower electronic states, 2 runs (140 to 163 atoms): 318 to 364 s each on 16 vCPUs (Intel Xeon).", "optB88-vdW single point on a slab in our DFT code, with a search for lower electronic states, 2 runs (140 to 163 atoms): 80 to 87 s each on 16 vCPUs (Intel Xeon).", "RPBE single point on a slab in our DFT code, with a search for lower electronic states, 2 runs (140 to 163 atoms): 33 to 43 s each on 16 vCPUs (AMD EPYC).", "searches for saddles and their ends with a learned potential, and not DFT (163 atoms): 21 s on one shared H100.", "rev-vdW-DF2 force constants of an adsorbate by finite differences in our DFT code, 4 runs (163 atoms): 1,037 to 2,235 s each on 16 vCPUs (AMD EPYC, Intel Xeon)."]}